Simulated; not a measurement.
{"subject": "Diffusion of one Ru adatom on Co(0001) with Ni in a quarter of its top layer", "series": ["Adatoms on Co(0001) with Ni in a quarter of its top layer, in which the adatom changes", "Ru adatoms on Co(0001), with a solute in a quarter of its top layer, in which the solute changes"], "substrate": "The cell has Co₆₀Ni₄ and one adatom, in 10.06 × 10.06 Å at 60°, and is 22.0 Å high. It was cut from the hcp crystal (a = 2.516 Å in RPBE, and r²SCAN+rVV10's c/a of 1.626), with close-packed rows along x, and its lowest 32 atoms are held. The added element's arrangement is a chosen model, p(2×2), and wasn't compared with others, such as mixed, clustered or misfitted ones. In RPBE the slab's moments of over 0.3 μB are all parallel. The clean slab was relaxed in each semilocal method, also from one random shake, which found nothing lower by over 0.02 eV. No other reconstruction was tried, whatever the real face does.", "method": {"RPBE": "Plane-wave PAW in the DFT code, with a cutoff of 420 eV (the middle of a smooth one), 3 × 3 k-points centred on Γ, Gaussian smearing of 0.15 eV extrapolated to zero, and a dipole correction. Spin is collinear, with a free moment. Each site and saddle is converged to 0.03 eV/Å on DFT's own forces, and each saddle's DFT curvature along its path is negative or nearly zero, unless a doubt says otherwise. Forces had an SCF tolerance of 1e-6 eV an atom, which is looser than the default. Each energy had the default, and the program's search for lower electronic states. In a magnetic slab that search keeps the order of the slab's moments.", "r²SCAN+rVV10": "Converged in the same way at its own lattice constant (-2.1%), with a cutoff of 510 eV. Its points began at RPBE's, and it had no search of its own for other sites or paths.", "search": "The learned potential PET-OMat-S v1.0.0, corrected to this case's 13 RPBE points, proposed the structures. From 10 unlike places it found 3 sites and traced 1 path between sites, and 5 exchanges with one surface atom, of which DFT followed the lowest if it came within about 0.6 eV of the hops. Every energy here is DFT's, but which sites a saddle joins, and the stability of each point in other directions, rest on that corrected potential. An exchange that DFT didn't follow can still end far below the adatom's lowest site.", "left_out": "The energies have no zero-point or thermal part, and no spin–orbit coupling. The cell is neutral, and the surface has no defects but those named."}, "known_errors": ["No measurement on a strained, capped, alloyed or partly covered metal was compared. Against 87 measured barriers on flat faces, mostly of metals, r²SCAN+rVV10's median error is 26% (0.08 eV), more often too high than too low, which misses our mark of 20%. Between cases that share an adatom or a substrate and differ by over 0.1 eV, it has the right order in 169 of 186 pairs, with a mean error of 47% of the mean difference. The measurements have errors too, and those of different laboratories sometimes differ severalfold. On the 67 that all three have, the median errors are 25% in r²SCAN+rVV10, 26% in PBEsol and 19% in RPBE.", "Against 26 measured adsorption energies of metal atoms, nearly all on metals, r²SCAN+rVV10's median error is 26% (0.53 eV; always guessing the measured median gives 15%), and it binds too strongly in 21. That misses our mark of 10%.", "A harder search from other starts, begun on another potential, was made for 24 random cases of this sort. It changed none of 31 barriers by over 0.03 eV, and 2 more had a value in only one of the searches. Rearranged structures are only met by chance, and it met one over 0.1 eV below the usual search's lowest in 1 of those cases. In one its lowest site was 1.6 eV (20%) higher.", "In 15 random cases on flat metals, two more layers with a finer k-mesh and more vacuum changed barriers by a mean of 0.01 eV (2% of their mean size) and at most 0.03 eV, and adsorption energies by a mean of 0.04 eV (1% or less of their mean size) and at most 0.14 eV. In 1 case the larger cell gave no barrier. In one more the two cells' lowest sites were unlike structures, 2.8 eV apart.", "In 11 random cases on flat metals, a wider cell changed barriers by a mean of 0.01 eV (3% of their mean size) and at most 0.07 eV, and adsorption energies by a mean of 0.04 eV (1% of their mean size) and at most 0.11 eV. In one more the two cells' lowest sites were unlike structures, 1.1 eV apart."], "meanings": "An adsorption energy is from the clean slab and the free atom, and is negative where the atom binds. A barrier for hopping is the highest saddle on the lowest route that was found from the adatom's lowest site to a copy of it, less that site's energy. A structure counts as rearranged, and not as a site, if an atom of the slab has left its place, or if the adatom lies over 2 Å below where it would touch the slab from above (by covalent radii).", "energies_eV": {"barrier for hopping, in the easiest direction": {"RPBE": 0.241, "r²SCAN+rVV10": 0.149}, "adsorption energy": {"RPBE": -4.124, "r²SCAN+rVV10": -4.774}}, "rates_per_second": {"about": "At 25, 100, 250 and 400 °C, for crossing one copy of that saddle from the site that its barrier counts from, by transition-state theory with no tunnelling or recrossing. Every method takes RPBE's prefactors, which treat the adatom alone, on a held slab, as a quantum harmonic oscillator. The prefactors haven't been checked against measurements, and an error of 0.1 eV in a barrier changes a rate 49-fold at 25 °C and 5.6-fold at 400 °C.", "hopping, in the easiest direction": {"prefactor": "1.8e12, 1.8e12, 1.8e12, 1.8e12 (from vibrations of 2.5, 2.5 and 5.5 THz at the site, and 3.4 and 5.6 THz across the saddle)", "note": "The barrier is under 3 kT from 400 °C in r²SCAN+rVV10. The motion is then no longer by separate hops, and the rate is only a scale.", "RPBE": "1.6e8, 1.0e9, 8.8e9, 2.9e10", "r²SCAN+rVV10": "5.6e9, 1.8e10, 6.7e10, 1.4e11"}}, "routes_in_RPBE": {"barrier for hopping, in the easiest direction": "Routes of this height span the whole plane. On the corrected potential one of them has 2 moves, of 2.5 and 2.5 Å, and advances by (-2.5, 4.4) Å."}, "sites_and_saddles_in_RPBE": {"lowest site": {"place": "an hcp hollow (above an atom of the second layer)", "nearest_neighbours_A": "1 Co at 2.36, 2 Co at 2.37", "height_over_the_clean_slab's_outermost_atom_A": 1.78, "most_displaced_atom_of_the_slab": "Co, by 0.08 Å", "adatom's_Bader_charge_e": -0.11, "adatom's_Hirshfeld_moment_muB_along_the_top_layer's": 2.05, "change_in_the_work_function_eV": -0.41, "atoms_around_the_adatom_A": "Ru 0.00 0.00 0.00; Co -1.33 -0.77 -1.80; Co 0.00 1.53 -1.80; Co 1.33 -0.77 -1.80; Ni -2.50 1.44 -1.74; Ni 0.00 -2.89 -1.74; Ni 2.50 1.44 -1.74; Co 0.00 0.00 -3.78"}, "saddle of the hop": {"energy_over_the_lowest_site_eV": 0.241, "place": "a bridge", "nearest_neighbours_A": "1 Co at 2.30, 1 Ni at 2.33, 1 Co at 2.64", "height_over_the_clean_slab's_outermost_atom_A": 1.81, "most_displaced_atom_of_the_slab": "Co, by 0.14 Å", "adatom's_Bader_charge_e": -0.08, "adatom's_Hirshfeld_moment_muB_along_the_top_layer's": 2.2, "change_in_the_work_function_eV": -0.45, "adatom's_rough_share_of_the_motion_along_the_path": 0.92, "atoms_around_the_adatom_A": "Ru 0.00 0.00 0.00; Co 0.54 -1.20 -1.89; Ni -0.82 1.17 -1.84; Co 1.70 1.05 -1.72; Co -1.98 -1.09 -1.75; Co 3.01 -1.11 -1.84; Co 0.49 3.27 -1.85; Co -0.77 -3.29 -1.85; Co -0.78 -0.38 -3.81; Co -3.30 1.08 -1.85; Ni 1.75 -3.30 -1.82"}, "other site 1": {"energy_over_the_lowest_site_eV": 0.061, "place": "an hcp hollow (above an atom of the second layer)", "nearest_neighbours_A": "2 Co at 2.34, 1 Ni at 2.42", "height_over_the_clean_slab's_outermost_atom_A": 1.81, "most_displaced_atom_of_the_slab": "Co, by 0.09 Å", "adatom's_Bader_charge_e": -0.07, "adatom's_Hirshfeld_moment_muB_along_the_top_layer's": 2.16, "change_in_the_work_function_eV": -0.44, "atoms_around_the_adatom_A": "Ru 0.00 0.00 0.00; Co -0.17 1.44 -1.83; Co 1.16 -0.87 -1.83; Ni -1.44 -0.83 -1.75; Co 2.34 1.35 -1.81; Co -2.67 1.37 -1.84; Co -0.15 -3.00 -1.84; Co -0.15 -0.09 -3.81; Ni 1.11 3.55 -1.81; Ni 3.63 -0.82 -1.81"}}, "clean_surface": {"work_function_eV": {"RPBE": 4.71, "r²SCAN+rVV10": 5.04}, "top_layer's_d_band_centre_from_the_Fermi_level_eV": {"RPBE": {"Co": -1.4, "Ni": -1.58}}, "largest_Hirshfeld_moment_of_an_atom_muB": {"RPBE": 1.79, "r²SCAN+rVV10": 1.9}}, "free_atom": {"moment_muB": {"RPBE": 4.0, "r²SCAN+rVV10": 4.0}}, "run_times": ["r²SCAN+rVV10 relaxation of a bulk metal in the DFT code (2 atoms): 14 s on 8 vCPUs (AMD EPYC).", "r²SCAN+rVV10 relaxation of a clean slab (64 atoms): 323 s on 16 vCPUs (AMD EPYC).", "RPBE relaxation of a bulk metal in the DFT code (2 atoms): 13 s on 8 vCPUs (AMD EPYC).", "RPBE relaxation of a clean slab, 2 runs (64 atoms): 84 to 191 s each on 16 vCPUs (AMD EPYC).", "search for sites and paths on the learned potential PET-OMat-S v1.0.0 (65 atoms): 140 s on 8 vCPUs (AMD EPYC).", "RPBE single points that steer the search in the DFT code, 3 runs (65 atoms): 111 to 417 s each on 16 vCPUs (AMD EPYC, Intel Xeon).", "search for sites and paths on the learned potential PET-OMat-S v1.0.0, corrected to the DFT points so far, 2 runs (65 atoms): 143 to 193 s each on 8 vCPUs (AMD EPYC).", "RPBE points that settle a minimum, and its search for lower states, in the DFT code, 2 runs (65 atoms): 369 to 628 s each on 16 vCPUs (Intel Xeon).", "RPBE points that settle a saddle, and its search for lower states, in the DFT code (65 atoms): 264 s on 16 vCPUs (AMD EPYC).", "RPBE single point of a clean slab, with the search for lower states, in the DFT code (64 atoms): 215 s on 16 vCPUs (Intel Xeon).", "RPBE states of a free atom in the DFT code (1 atoms): 16 s on 8 vCPUs (AMD EPYC).", "RPBE single points for the adatom's vibrations in the DFT code, 2 runs (65 atoms): 247 to 1,086 s each on 16 vCPUs (AMD EPYC, Intel Xeon).", "r²SCAN+rVV10 single point of a clean slab, with the search for lower states, in the DFT code (64 atoms): 589 s on 16 vCPUs (AMD EPYC).", "r²SCAN+rVV10 states of a free atom in the DFT code (1 atoms): 43 s on 8 vCPUs (AMD EPYC).", "r²SCAN+rVV10 points that settle a minimum, and its search for lower states, in the DFT code, 2 runs (65 atoms): 489 to 661 s each on 16 vCPUs (AMD EPYC, Intel Xeon).", "r²SCAN+rVV10 points that settle a saddle, and its search for lower states, in the DFT code (65 atoms): 756 s on 16 vCPUs (Intel Xeon)."]}